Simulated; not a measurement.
{"formula": "C15H17N3O4S", "space_group": "P2_1", "property": "effective masses", "method": {"name": "r²SCAN+rVV10 without spin–orbit coupling or phonons, as the bare bands' conductivity masses, averaged over each edge's carriers at 300 K", "program": "The DFT code and BoltzTraP2 26.3.1"}, "notes": ["A carrier's mass is the harmonic mean over directions.", "The distance to the next band is the least at one k-point, among the states within 0.1 eV of the edge.", "A density-of-states mass gives the effective density of states at 300 K, and can lie under the conductivity mass where a band isn't parabolic.", "Values are capped at 50 mₑ. A heavier mass is only rough, and the interpolation's noise can make it far too light.", "Coordinates of k are in the reciprocal axes of the conventional cell.", "The remaining notes are on the crystal's structure and ground state.", "In a crystal of molecules, the gap in r²SCAN+rVV10 was typically 35 to 45% narrower than by G₀W₀ in our tests."], "structure": {"cell": {"a": 8.487, "b": 7.266, "c": 12.714, "beta": 109.67}, "sites": [["C", "2a", 0.0263, 0, 0.037], ["C", "2a", 0.0706, 0.1634, 0.2421], ["C", "2a", 0.0828, 0.5807, 0.8161], ["C", "2a", 0.0858, 0.6682, 0.2536], ["C", "2a", 0.0971, 0.7448, 0.3556], ["C", "2a", 0.1039, 0.4999, 0.9193], ["C", "2a", 0.1775, 0.0837, 0.095], ["C", "2a", 0.1992, 0.1656, 0.1979], ["C", "2a", 0.2191, 0.5749, 0.7626], ["C", "2a", 0.2352, 0.6474, 0.2322], ["C", "2a", 0.2661, 0.7711, 0.7353], ["C", "2a", 0.3773, 0.4752, 0.833], ["C", "2a", 0.3811, 0.7692, 0.4152], ["C", "2a", 0.3835, 0.6979, 0.3134], ["C", "2a", 0.4589, 0.3144, 0.4938], ["H", "2a", 0.0101, 0.9315, 0.9583], ["H", "2a", 0.0334, 0.1277, 0.8062], ["H", "2a", 0.091, 0.2258, 0.3232], ["H", "2a", 0.0801, 0.5875, 0.5891], ["H", "2a", 0.1557, 0.8517, 0.6917], ["H", "2a", 0.2209, 0.4338, 0.9663], ["H", "2a", 0.2354, 0.5915, 0.1533], ["H", "2a", 0.2777, 0.0844, 0.0604], ["H", "2a", 0.3167, 0.2322, 0.2432], ["H", "2a", 0.3483, 0.7632, 0.6859], ["H", "2a", 0.3525, 0.3333, 0.8498], ["H", "2a", 0.383, 0.4105, 0.5228], ["H", "2a", 0.3829, 0.1903, 0.4669], ["H", "2a", 0.4323, 0.5446, 0.9132], ["H", "2a", 0.4683, 0.4749, 0.7895], ["H", "2a", 0.5023, 0.6804, 0.3002], ["H", "2a", 0.484, 0.3748, 0.4228], ["O", "2a", 0.0501, 0.2804, 0.4947], ["O", "2a", 0.2165, 0.1655, 0.6845], ["O", "2a", 0.2786, 0.9277, 0.8972], ["O", "2a", 0.5078, 0.9015, 0.8595], ["N", "2a", 0.1543, 0.4976, 0.6469], ["N", "2a", 0.2377, 0.7952, 0.4352], ["N", "2a", 0.3577, 0.8754, 0.8385], ["S", "2a", 0.0913, 0.2872, 0.6145]], "relaxed_in": "r²SCAN+rVV10", "starting_structure": "a measured one from the Crystallography Open Database"}, "values": {"electron_mass_mₑ": "over 50", "electron_masses_by_direction_mₑ": {"at 3° from a": 45, "along b": "over 50", "at 3° from the normal to the ab plane": "over 50"}, "electron_density_of_states_mass_mₑ": 21, "effective_density_of_conduction_states_at_300_K_per_cm3": 2.3e+21, "conduction_bottom_at": "Γ", "distance_to_the_next_conduction_band_eV": 0.0, "hole_mass_mₑ": 11, "hole_masses_by_direction_mₑ": {"along b": 5.1, "at 6° from [101]": 20, "at 17° from [10−1]": 32}, "hole_density_of_states_mass_mₑ": 6.8, "effective_density_of_valence_states_at_300_K_per_cm3": 4.5e+20, "valence_top_at": "zone-boundary point k = (0, 0, 0.5)", "distance_to_the_next_valence_band_eV": 0.0}, "ground_state": {"method": "r²SCAN+rVV10", "program": "dft", "energy_above_hull_meV_per_atom": 296, "magnetic_order": "none"}, "notes_on_the_results": {"notes": ["The conduction band comes within 0.02 eV of its bottom at the zone-boundary point k = (0, 0, 0.5) too.", "Electrons, whose edge lies at Γ: 45.1 mₑ at 3° from a, 50 along b and 290 at 3° from the normal to the ab plane, with a harmonic mean of 66. Their band comes within 0.02 eV of that edge at the zone-boundary point k = (0, 0, 0.5), where the gap counts as direct. Their density-of-states mass, with all bands and valleys, is 20.6 mₑ. At the edge's own wavevector, the next band lies 0.05 eV higher. Among the states within 0.1 eV of the edge, that vertical distance falls to zero.", "The remaining notes are on the crystal's structure and ground state.", "Its volume ends 5% smaller than in the measured structure from which it began. The calculation leaves out thermal and zero-point expansion."], "on_the_method": {"known_error": "We have no test on crystals of molecules or on bands as narrow as its electrons' and holes', whose masses depend strongly on the functional, and whose real carriers often hop as small polarons."}}, "run_times": {"this_property": ["r²SCAN+rVV10 single point with band energies, 6 runs (80 atoms, 12 k-points): from 13 s (bands at 1 k-point) to 7.7 min (bands at 320 k-points) on 16 vCPUs (Intel Xeon), summing to 18 min.", "BoltzTraP2, band interpolation and Boltzmann transport (80 atoms, 8 bands, 136 irreducible k-points): 3 s on 4 vCPUs (AMD EPYC).", "Together these used 4.9 vCPU-hours."]}}